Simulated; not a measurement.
{"formula": "MgGa2S4", "space_group": "I-42m", "property": "electric field gradients and quadrupole couplings", "method": {"name": "r²SCAN", "program": "dft", "known_error": "In our tests on 74 crystals, 83 quadrupole couplings of various elements lay typically 10% from the measured ones, and within 25% four times in five, though small ones can be far off."}, "notes": ["The gradients are for atoms at rest. Vzz is the tensor's principal value of largest size. A coupling is the size of eQVzz/h, for the isotope's tabulated quadrupole moment Q (Stone, IAEA, INDC(NDS)-0833, 2021).", "The remaining notes are on the crystal's structure and ground state.", "The gap in r²SCAN is typically 20 to 30% too narrow, by our tests."], "structure": {"cell": {"a": 5.195, "c": 11.398}, "sites": [["Mg", "2a", 0, 0, 0], ["Ga", "4d", 0, 0.5, 0.25], ["S", "8i", 0.2357, 0.2357, 0.3702]], "relaxed_in": "r²SCAN", "starting_structure": "a calculated one from the Alexandria database"}, "values": {"sites": {"Mg": {"Vzz_1e21_V_per_m2": -0.95, "asymmetry": 0.0, "isotope": "25Mg", "quadrupole_coupling_size_MHz": 4.58, "highest_NQR_line_MHz": 1.37}, "Ga": {"Vzz_1e21_V_per_m2": 0.43, "asymmetry": 0.0, "Vzz_axis": "along c", "isotope": "69Ga", "quadrupole_coupling_size_MHz": 1.77, "highest_NQR_line_MHz": 0.887}, "S": {"Vzz_1e21_V_per_m2": -11.6, "asymmetry": 0.65, "isotope": "33S", "quadrupole_coupling_size_MHz": 19.5, "highest_NQR_line_MHz": 10.4}}}, "ground_state": {"method": "r²SCAN", "program": "dft", "energy_above_hull_meV_per_atom": 23, "magnetic_order": "none"}, "notes_on_the_results": {"notes": ["By Löwdin's projections, Ga's p orbital along the axis of Vzz holds 0.56 electrons, and the two across it 0.56 each on average. These counts move charge from anions to cations, so they compare only between sites with like neighbours, and to about 0.03 electron. In our tests an imbalance of under 0.2 electron followed the gradient poorly.", "The remaining notes are on the crystal's structure and ground state.", "The crystal lies 23 meV per atom above another structure of this formula, one from the Materials Project in space group C2/c."]}, "run_times": {"this_property": ["r²SCAN single point with electric field gradients (7 atoms, 245 k-points): 6 s on 4 vCPUs (AMD EPYC).", "r²SCAN single point (7 atoms, 245 k-points): 8 s on 4 vCPUs (AMD EPYC).", "Together these used 56 vCPU-seconds."]}}